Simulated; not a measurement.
{"formula": "BaPtIrO6", "space_group": "P312", "property": "effective masses", "method": {"name": "r²SCAN without spin–orbit coupling or phonons, as the bare bands' conductivity masses, averaged over each edge's carriers at 300 K", "program": "The DFT code and BoltzTraP2 26.3.1", "known_error": "We have no test on magnets or on bands as narrow as its electrons' and holes', whose masses depend strongly on the functional, and whose real carriers often hop as small polarons."}, "notes": ["A carrier's mass is the harmonic mean over directions.", "The distance to the next band is the least at one k-point, among the states within 0.1 eV of the edge.", "Spin–orbit coupling on its heavy atoms can change the masses markedly.", "The moments are held in their order, which a real crystal may have lost at 300 K. Another order, even of nearly the same energy, can halve or double a heavy mass.", "Values are capped at 50 mₑ. A heavier mass is only rough, and the interpolation's noise can make it far too light.", "The remaining notes are on the crystal's structure and ground state.", "The magnetic orders were compared without spin–orbit coupling, which is strong on Ir, and can change which is lowest.", "r²SCAN can choose the wrong magnetic order, or give one to a crystal that really has none."], "caution": "Some of these results are doubtful; see the notes after them.", "structure": {"cell": {"a": 5.268, "c": 5.739}, "sites": [["Ba", "1a", 0, 0, 0], ["Pt", "1d", "1/3", "2/3", 0.5], ["Ir", "1f", "2/3", "1/3", 0.5], ["O", "6l", 0.377, 0.0083, 0.6852]], "relaxed_in": "r²SCAN", "starting_structure": "a calculated one from the Alexandria database"}, "values": {"electron_mass_mₑ": 7.4, "electron_masses_by_direction_mₑ": {"in the ab plane": 5.0, "along c": "over 50"}, "electron_density_of_states_mass_mₑ": 6.0, "effective_density_of_conduction_states_at_300_K_per_cm3": 3.7e+20, "distance_to_the_next_conduction_band_of_its_spin_eV": 0.33, "hole_mass_mₑ": 6.4, "hole_masses_by_direction_mₑ": {"in the ab plane": 4.5, "along c": "over 50"}, "hole_density_of_states_mass_mₑ": 10, "effective_density_of_valence_states_at_300_K_per_cm3": 8.5e+20, "distance_to_the_next_valence_band_of_its_spin_eV": 0.07}, "ground_state": {"method": "r²SCAN", "program": "dft", "energy_above_hull_meV_per_atom": 17, "magnetic_order": "antiferromagnetic"}, "notes_on_the_results": {"notes": ["Electrons: 4.95 mₑ in the ab plane and 4600 along c, with a harmonic mean of 7.42. Their density-of-states mass, with all bands and valleys, is 6.04 mₑ. At the edge's own wavevector, the next band of its spin lies 0.35 eV higher. Among the states within 0.1 eV of the edge, that vertical distance falls to about 0.33 eV.", "Holes: 4.46 mₑ in the ab plane and 62 along c, with a harmonic mean of 6.45. Their density-of-states mass, with all bands and valleys, is 10.4 mₑ. At the edge's own wavevector, the next band of its spin lies 0.29 eV lower. Among the states within 0.1 eV of the edge, that vertical distance falls to about 0.07 eV.", "The gap of these bands, 0.41 eV, is well under HSE06's, 1.31, but HSE06 can overstate the gaps of such compounds, so either may be the nearer.", "The real crystal may be a metal, without these band edges.", "The magnetic cell is twice as large as the crystal's primitive cell. That folds the bands, so the next band can be the same one, brought from another wavevector.", "The remaining notes are on the crystal's structure and ground state.", "Without a U, the gap in r²SCAN of a compound with moments on an open d shell can be several times too narrow."]}, "run_times": {"this_property": ["r²SCAN single point with band energies, 4 runs (18 atoms, 196 k-points, spin-polarised): from 28 s (bands at 35 k-points) to 1.8 min (bands at 320 k-points) on 16 vCPUs (AMD EPYC), summing to 4.5 min.", "BoltzTraP2, band interpolation and Boltzmann transport (18 atoms, 14 bands, 136 irreducible k-points): 5 s on 4 vCPUs (AMD EPYC).", "Together these used 72 vCPU-minutes."]}}